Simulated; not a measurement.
{"formula": "Y4AuO7", "space_group": "C2/m", "property": "electric field gradients and quadrupole couplings", "method": {"name": "r²SCAN", "program": "dft", "known_error": "These runs use's own PAW data, which differ from the ground state's."}, "notes": ["The gradients are for atoms at rest. Vzz is the tensor's principal value of largest size. A coupling is the size of eQVzz/h, for the isotope's tabulated quadrupole moment Q (Stone, IAEA, INDC(NDS)-0833, 2021). A site's number counts its element's sites in the structure's order.", "Spin–orbit coupling is left out, which can move the gradients at and beside Au. In our tests it moved some heavy elements' by next to nothing, and Bi's in Bi₂Se₃ by over half."], "caution": "Some of these results are doubtful; see the notes after them.", "structure": {"cell": {"a": 12.364, "b": 4.09, "c": 9.011, "beta": 133.69}, "sites": [["Y", "4i", 0.2475, 0, 0.8338], ["Y", "4i", 0.4092, 0, 0.5943], ["Au", "2a", 0, 0, 0], ["O", "2b", 0, 0.5, 0], ["O", "4i", 0.0928, 0, 0.8784], ["O", "4i", 0.2002, 0, 0.5496], ["O", "4i", 0.3616, 0, 0.3039]], "relaxed_in": "r²SCAN", "starting_structure": "a guess, made by putting other elements into a structure that a learned potential had relaxed, and scaling its cell"}, "values": {"sites": {"Y1": {"Vzz_1e21_V_per_m2": 7.38, "asymmetry": 0.94}, "Y2": {"Vzz_1e21_V_per_m2": -8.79, "asymmetry": 0.96}, "Au": {"Vzz_1e21_V_per_m2": 50.8, "asymmetry": 0.09, "Vzz_axis": "at 90° to its shortest bond (to O)", "isotope": "197Au", "quadrupole_coupling_size_MHz": 672, "highest_NQR_line_MHz": 336}, "O1": {"Vzz_1e21_V_per_m2": 13.6, "asymmetry": 0.06, "isotope": "17O", "quadrupole_coupling_size_MHz": 8.42, "highest_NQR_line_MHz": 2.52}, "O2": {"Vzz_1e21_V_per_m2": 7.98, "asymmetry": 0.27, "isotope": "17O", "quadrupole_coupling_size_MHz": 4.94, "highest_NQR_line_MHz": 1.46}, "O3": {"Vzz_1e21_V_per_m2": -0.64, "asymmetry": 0.84, "isotope": "17O", "quadrupole_coupling_size_MHz": 0.399, "highest_NQR_line_MHz": 0.108}, "O4": {"Vzz_1e21_V_per_m2": -1.26, "asymmetry": 0.49, "isotope": "17O", "quadrupole_coupling_size_MHz": 0.782, "highest_NQR_line_MHz": 0.225}}}, "ground_state": {"method": "r²SCAN", "program": "dft", "energy_above_hull_meV_per_atom": 174, "magnetic_order": "none"}, "notes_on_the_results": {"notes": ["By Löwdin's projections in the DFT code, Au's d orbitals hold 9.27 electrons, and dxy + dx²−y² − (dxz + dyz)/2 − dz² is −0.31, with z along the axis of Vzz. These counts move charge from anions to cations, so they compare only between sites with like neighbours, and to about 0.03 electron. A positive imbalance makes Vzz more positive, but uneven p orbitals, which aren't counted, often outweigh it.", "The gradient at Au is less sure than the known error says. Those of linear gold(I) were 11 to 38% too small, and those of square-planar gold(III) up to 1.9 mm/s off, most of all where the measured one is near zero.", "At Y1, Y2, O1, O2, O3 and O4, a coarser mesh of k-points may change the gradient by up to a quarter, or by 0.04 × 10²¹ V/m² where it is small.", "Where the asymmetry is near 1, Vzz's sign and axis say little.", "The remaining notes are on the crystal's structure and ground state.", "The ground state's Fermi level lies about 2.2 eV above a gap of about 0.4 eV, with 1 electron between them for every 12 atoms, and about 0.9 eV below a gap of about 0.6 eV, with 1 hole between them for every 12 atoms."]}, "run_times": {"this_property": ["r²SCAN single point with electric field gradients (12 atoms, 1,176 k-points): 81 s on 4 vCPUs (Intel Xeon).", "r²SCAN single point with electric field gradients on a coarser k-mesh as a check (12 atoms, 576 k-points): 42 s on 4 vCPUs (Intel Xeon).", "r²SCAN single point (12 atoms, 576 k-points): 13 s on 16 vCPUs (AMD EPYC).", "Together these used 12 vCPU-minutes."]}}